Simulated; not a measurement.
{"formula": "SrRhCuGe2", "space_group": "I-4m2", "property": "plasma frequency and Fermi velocity", "method": {"name": "r²SCAN", "program": "The DFT code and BoltzTraP2 26.3.1", "known_error": "In our tests on 28 metals, its plasma frequencies missed the measured ones by 13% in the median and were mostly too high, most of all in the magnets Fe and FeSn, at 1.7 and 2.6 times the measured."}, "notes": ["BoltzTraP2 interpolated the bands from 210 irreducible k-points. The sums over the Fermi surface are at 300 K, without spin–orbit coupling. The plasma frequency is Drude's, unscreened. All electrons are taken to have one mean free path λ, which isn't calculated. Correlations that make electrons heavier are left out."], "structure": {"cell": {"a": 4.233, "c": 10.561}, "sites": [["Sr", "2a", 0, 0, 0], ["Rh", "2c", 0, 0.5, 0.25], ["Cu", "2d", 0, 0.5, 0.75], ["Ge", "4e", 0, 0, 0.3684]], "relaxed_in": "r²SCAN", "starting_structure": "a calculated one from the Alexandria database"}, "values": {"plasma_frequency_eV": 4.96, "rms_fermi_velocity_1e5_m_per_s": 5.54, "resistivity_times_mean_free_path_1e-16_ohm_m2": 11.7, "lowest_plasma_frequency_eV": 4.85, "highest_plasma_frequency_eV": 5.01, "resistivity_times_mean_free_path_along_best_axis_1e-16_ohm_m2": 10.8, "resistivity_times_mean_free_path_along_worst_axis_1e-16_ohm_m2": 14.3}, "ground_state": {"method": "r²SCAN", "program": "dft", "energy_above_hull_meV_per_atom": 84, "magnetic_order": "none"}, "notes_on_the_results": {"notes": ["The plasma frequency is 5.01 eV in the ab plane and 4.85 along c, with a root mean square of 4.96. On their own k-mesh, these sums have 0.58 states per eV and atom at the Fermi level.", "The resistivity times λ is 10.8 × 10⁻¹⁶ Ω m² in the ab plane and 14.3 along c, with a harmonic mean of 11.7."]}, "run_times": {"this_property": ["r²SCAN single point with band energies, 3 runs (5 atoms, 512 k-points): from 15 s (bands at 89 k-points) to 28 s (bands at 320 k-points) on 4 vCPUs (AMD EPYC), summing to 62 s.", "BoltzTraP2, band interpolation and Boltzmann transport, 2 runs (5 atoms, 4 bands): 8 s (89 irreducible k-points) and 8 s (210 irreducible k-points) on 4 vCPUs (AMD EPYC).", "Together these used 5.2 vCPU-minutes."]}}